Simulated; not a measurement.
{"formula": "ScCo2B2C", "space_group": "I4/mmm", "property": "relaxed structure and formation energy", "method": {"name": "r²SCAN", "program": "dft", "known_error": "On magnetic metals in our tests, it missed measured formation enthalpies by 0.08 eV per atom and volumes by 2% on average. Its competing phases and elements may have used any of our builds. Put on one zero, their energies agreed within 0.13 meV per atom in nine of ten, but about one magnetic run in fifty ended in another state."}, "notes": ["A learned potential took the relaxation's first steps, and DFT finished it. No distortion of lower symmetry was looked for, except any that an order of spins or orbitals brings, so the crystal may be unstable against one.", "The hull is built from a list of measured and predicted phases of these elements, in the same method. Most of those were relaxed by a learned potential and then loosely by DFT, which in a few left the potential's cell as it was.", "In our tests the cohesive energies of 22 transition metals missed by 0.4 eV per atom on average, and a compound carries its elements' errors in proportion.", "The states at the Fermi level are averaged over about 0.1 eV.", "Our list of phases has no other structure of this formula, so none was compared.", "r²SCAN puts the magnetic metals Cr, Fe and Co too low in energy beside many of their compounds, so one that has been made can seem unstable, most of all where that element is among its competing phases. In our tests, the formation energies of CoSb, Co₂P, Zr₂Co, HfCo₂, FeGe, FeSi and Cr₃Si lay about 0.1 to 0.2 eV per atom above measured ones, but those of Pt's alloys with Cr or Fe (CrPt₃, FePt, FePt₃ and Fe₃Pt) lay about as far below.", "r²SCAN can give a metal moments that are too large, or that the real one lacks, and can choose the wrong order."], "values": {"formation_energy_eV_per_atom": -0.416, "energy_above_hull_meV_per_atom": 52, "cohesive_energy_eV_per_atom": 6.0, "band_gap_eV": 0.0, "states_at_fermi_level_per_eV_per_atom": 0.34, "unenhanced_sommerfeld_coefficient_mJ_per_K2_per_mol_of_atoms": 0.81, "density_g_per_cm3": 5.46, "volume_Å3_per_atom": 9.95, "magnetic_order": "antiferromagnetic", "kind_of_order_is_decided_in_this_method": true, "net_moment_μB_per_formula_unit": 0.0, "dimensions_of_bonding": 3, "is_polar": false, "nearest_neighbours_Å": {"B–C": 1.49, "Co–B": 2.05, "Sc–C": 2.36}, "neighbours": {"Sc": "4 C at 2.36 Å, 8 B at 2.79 Å, 8 Co at 3.16 Å and 4 Sc at 3.34 Å", "Co": "4 B at 2.05 Å, 4 Co at 2.36 Å and 4 Sc at 3.16 Å [CoB₄ tetrahedron]", "B": "1 C at 1.49 Å, 4 Co at 2.05 Å and 4 Sc at 2.79 Å", "C": "2 B at 1.49 Å (180° apart) and 4 Sc at 2.36 Å"}, "lowest_mixture_of_other_formulas": [{"formula": "ScCo2B2", "space_group": "I4/mmm", "share_of_atoms": 0.833, "formation_energy_eV_per_atom": -0.562, "structure_is_by_analogy": true}, {"formula": "C", "share_of_atoms": 0.167}], "energy_above_that_mixture_meV_per_atom": 52}, "structure": {"cell": {"a": 3.335, "c": 10.738}, "sites": [["Sc", "2a", 0, 0, 0], ["Co", "4d", 0, 0.5, 0.25], ["B", "4e", 0, 0, 0.3612], ["C", "2b", 0, 0, 0.5]], "relaxed_in": "r²SCAN", "before_relaxation": {"source": "a calculated one from the Alexandria database", "space_group": "I4/mmm", "cell": {"a": 3.376, "c": 10.612}, "sites": [["Sc", "2a", 0, 0, 0], ["Co", "4d", 0, 0.5, 0.25], ["B", "4e", 0, 0, 0.3592], ["C", "2b", 0, 0, 0.5]]}}, "notes_on_the_results": {"notes": ["Through its 4 C, Sc shares edges with 4 Sc, and corners with 4 Sc (Sc–C–Sc 180°). That count leaves out Co and B.", "The formation energy is relative to hcp Sc (ferromagnetic in r²SCAN, unlike the real metal; the moments lower that metal by about 40 meV per Sc atom), ferromagnetic fcc Co (lower in r²SCAN than its usual form), α-rhombohedral B and graphite."]}, "run_times": {"relaxation_and_ground_state": ["The learned potential PET-OMat, first guess at the structure, which DFT may not use (6 atoms): 8 s on 4 vCPUs (AMD EPYC).", "r²SCAN single point, 8 runs: from 6 s (6 atoms, 147 k-points, spin-polarised) to 20 s (12 atoms, 256 k-points, spin-polarised, light settings) on 4 vCPUs (AMD EPYC), summing to 1.8 min.", "r²SCAN single point, 3 runs (12 atoms, spin-polarised): from 9 s (288 k-points, light settings) to 13 s (726 k-points) on 16 vCPUs (AMD EPYC), summing to 32 s.", "r²SCAN relaxation, 3 runs (spin-polarised): from 11 s (6 atoms, 800 k-points, 7 steps) to 17 s (12 atoms, 320 k-points, 7 steps) on 16 vCPUs (AMD EPYC), summing to 40 s.", "r²SCAN single point, 2 runs (spin-polarised, light settings): 24 s (12 atoms, 256 k-points) and 66 s (6 atoms, 512 k-points) on 4 vCPUs (AMD EPYC).", "r²SCAN single point (24 atoms, 128 k-points, spin-polarised, light settings): 2.0 min on 16 vCPUs (AMD EPYC).", "r²SCAN single point with band energies (12 atoms, 726 k-points, bands at 198 k-points, spin-polarised): 15 s on 16 vCPUs (AMD EPYC).", "Together these used 68 vCPU-minutes."]}}